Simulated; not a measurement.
{"formula": "CrMn2Co", "space_group": "Fm-3m", "property": "orbital make-up of the electronic states", "method": {"name": "r²SCAN, with Löwdin's projections of the states", "program": "our DFT code", "known_error": "In our tests on 61 crystals, our DFT code and VASP agreed within 0.05 eV on a centre and 1 point on a share nine times in ten, but another choice of orbitals often changes a share by 10 to 60% of itself, and typically moves a centre by 0.1 eV, or by 0.3 for an early metal's d and 0.7 for a metal's p."}, "notes": ["Our DFT code projects the states on free atoms' orbitals, made orthogonal by Löwdin's method, and our own script averages over energy, so counts and shares are approximate.", "A shell's centre is the mean energy of the middle 80% of its filled states, over all its element's atoms, and its marks are the means around their 10% and 90% points. Its count includes its share of the bonds, so a formally empty shell has one too.", "Energies are from the Fermi level, and states are counted down to −12 eV, or −17 for Cr 3d. A shell may have gaps between its marks, so its centre is a mean and needn't be a level. Weight in a distant band can pull a mark far out, and the centre too.", "Densities of states are of both spins, and are converged to about 5%, except beside narrow peaks and in dips. Those at the Fermi level are averaged over about 0.1 eV, so beside a steep edge they take in its tail.", "The rest of the states lies in shells that aren't named, such as most elements' outer s, or in no orbital, as between the atoms. Most metals' empty p shells aren't projected on, so their neighbours' counts and shares take in part of that weight.", "The remaining notes are on the crystal's structure and ground state.", "r²SCAN puts the magnetic metals Cr, Fe and Co too low in energy beside many of their compounds, so one that has been made can seem unstable, most of all where that element is among its competing phases.", "r²SCAN can give a metal moments that are too large, or that the real one lacks, and can choose the wrong order.", "r²SCAN's large moments on Mn made several metals' volumes over 5% too large in our tests."], "structure": {"cell": {"a": 5.88}, "sites": [["Cr", "4a", 0, 0, 0], ["Mn", "8c", 0.25, 0.25, 0.25], ["Co", "4b", 0.5, 0.5, 0.5]], "relaxed_in": "r²SCAN", "starting_structure": "a calculated one from the Open Quantum Materials Database"}, "values": {"filled_shells": {"Cr 3d": {"electrons_per_atom": 5.0, "centre_eV": -2.93, "lower_mark_eV": -4.3, "upper_mark_eV": -1.4}, "Mn 3d": {"electrons_per_atom": 5.7, "centre_eV": -2.84, "lower_mark_eV": -4.5, "upper_mark_eV": -1.3}, "Co 3d": {"electrons_per_atom": 7.9, "centre_eV": -2.16, "lower_mark_eV": -4.1, "upper_mark_eV": -1.1}}, "states_at_the_fermi_level_per_eV_per_atom": 0.35, "mean_states_per_eV_per_atom_in_ranges_from_the_fermi_level": {"−1.5 to 0 eV": 1.13, "−0.3 to 0 eV": 0.23, "0 to 0.3 eV": 0.38, "0 to 1.5 eV": 0.8}, "shares_at_the_fermi_level_percent": {"Cr 3d": 25, "Mn 3d": 24, "Co 3d": 12, "the rest": 38}, "states_at_the_fermi_level_per_eV_per_atom_of_its_element": {"Cr 3d": 0.35, "Mn 3d": 0.17, "Co 3d": 0.17}}, "ground_state": {"method": "r²SCAN", "program": "our DFT code", "energy_above_hull_meV_per_atom": 2, "magnetic_order": "ferrimagnetic"}, "notes_on_the_results": {"notes": ["Within 1.5 eV of the Fermi level the density of states, per eV and atom and averaged over about 0.1 eV, is highest (3.65) at −1.35 eV. It stays above half of that from −1.58 to −1.18 eV, which reaches beyond those 1.5 eV. Within 1.5 eV of the Fermi level it is lowest (0.16) at −0.30 eV."]}, "run_times": {"this_property": ["Our DFT code, r²SCAN single point with density of states (4 atoms, 11×11×11 k-mesh, 19×19×19 k-mesh for the density of states, spin-polarised): 30 s on 4 vCPUs (AMD EPYC)."]}}